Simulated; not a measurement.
{"formula": "SrMg2In", "space_group": "Cmcm", "property": "optical response and colour of a metal", "method": {"name": "r²SCAN", "program": "dft", "known_error": "In our tests on 21 metals, its reflectance near 633 nm missed the measured one by 4 percentage points in the median, but by 19 to 28 in copper, TiN and AuAl₂, and in an earlier test by 38 in VN."}, "notes": ["The spectrum is that of independent particles, without local fields or spin–orbit coupling. The free electrons' damping isn't calculated, but taken as 0.1 eV. The transitions between bands are smeared by 0.1 eV, and their lifetimes, which would smooth peaks and dips, are left out.", "A reflectance is a flat surface's at normal incidence, and the colour is that of its mirror reflection in daylight. They and ε are means over polarisations. The film is free-standing and has that mean ε, and the sunlight is AM1.5G. The sphere is far smaller than the wavelength, and a value for a range is a mean over photon energy. The dip is the lowest clear local minimum from 390 to 750 nm, and its place is only rough.", "The lowest plasmon is taken as the first energy at which ε₁ rises through zero with an ε₂ under 2, or under 5 if that zero is sharp. The strongest peak of energy loss can lie far higher. Over 8 eV ε₁ often grazes zero, so the plasmon can be many eV wide, and another zero could have counted. Its energy hasn't been tested against measurement."], "values": {"unscreened_plasma_energy_of_free_electrons_eV": 3.57, "least_unscreened_plasma_energy_over_polarisations_eV": 3.11, "polarisation_of_plasmon_and_onset": "along a", "lowest_plasmon_eV": 10.59, "interband_onset_eV": null, "reflectance_percent": {"450 nm": 55, "550 nm": 58, "633 nm": 58, "650 nm": 59}, "permittivity_at_633_nm": {"ε1": -5.3, "ε2": 16}, "dip_in_reflectance": {"wavelength_nm": 440, "reflectance_percent": 55}, "interband_ε2": {"0.5 eV": 56, "0.75 eV": 50, "1 eV": 29, "1.25 eV": 21, "1.5 eV": 20, "2 eV": 16, "3 eV": 10, "5 eV": 2.4}, "plasmonic_quality_−ε1/ε2_at_633_nm": 0.32, "colour_CIELAB": {"L*": 81, "a*": 0, "b*": 2, "C*": 2}, "sunlight_absorbed_by_an_opaque_piece_percent": 37, "daylight_through_a_10_nm_film_percent": 30, "width_of_hyperbolic_range_eV": 0.0, "absorption_of_a_small_sphere_in_water_um2_per_um3": {"400 to 700 nm": 20, "700 to 1350 nm": 6.4}, "mean_interband_ε2_from_800_to_2500_nm": 34}, "structure": {"cell": {"a": 4.879, "b": 18.621, "c": 10.468}, "sites": [["Sr", "4a", 0, 0, 0], ["Sr", "4c", 0, 0.1923, 0.25], ["Mg", "4c", 0, 0.3883, 0.25], ["Mg", "4c", 0, 0.5505, 0.25], ["Mg", "8f", 0, 0.1977, 0.5947], ["In", "8f", 0, 0.3577, 0.5232]], "relaxed_in": "r²SCAN", "starting_structure": "a calculated one from the Alexandria database"}, "ground_state": {"method": "r²SCAN", "program": "dft", "energy_above_hull_meV_per_atom": 57, "magnetic_order": "none"}, "notes_on_the_results": {"notes": ["The free electrons' plasma energy is 3.57 eV (4.0 along a, 3.1 along b and 3.6 along c). The plasmon is given for light polarised along a, where the crystal conducts best. With the transitions between bands, the lowest plasmon lies at 10.59 eV, where that polarisation's ε₁ rises through zero and ε₂, with the free electrons' part, is 0.17.", "For light polarised along a, the ε₂ of the transitions between bands is already over 1 at 0.3 eV, the lowest energy that is looked at, so no onset is given. A clear window, in which it stays under 1 just above the plasmon, is looked for only where the plasmon lies under 5 eV.", "At 633 nm, depending on the polarisation, it reflects 54% along a, 62% along b and 60% along c, a contrast of 8 points.", "The absorption of a small sphere of it in water has no strong, clear peak between 0.5 and 5 eV, but rises to 215 μm² per μm³ by 5 eV. The sphere's plasmon needs ε₁ near −3.5 and a small ε₂."]}, "run_times": {"this_property": ["r²SCAN single point with independent-particle optics (16 atoms, 144 k-points, 236 bands, k·p interpolation between the k-points): 75 s on 16 vCPUs (AMD EPYC)."]}}